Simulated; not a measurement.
{"formula": "PSe", "space_group": "C2/m", "property": "refractive index and optical absorption", "method": {"name": "r²SCAN+rVV10 by independent particles, moved to HSE06's gap, without excitons, local fields, phonons or spin–orbit coupling", "program": "dft", "known_error": "In our tests on 54 crystals with direct gaps over 1.2 eV, it missed the refractive index measured below the gap by 3% on average, while Abbe numbers were about a quarter too high, and absorption near the edge was often only half the measured."}, "notes": ["Local fields would lower the index and the absorption most for light polarised perpendicular to its chains.", "The onsets share the error of HSE06's gap. In our tests on 150 semiconductors to which it gave 1 to 4 eV, HSE06 missed the measured gap by 0.3 eV on average, and was up to about 1 eV too narrow in ionic ones.", "Coordinates of k are in the reciprocal axes of the conventional cell."], "caution": "Some of these results are doubtful; see the notes after them.", "values": {"refractive_index_at_long_wavelengths": 2.87, "electronic_permittivity": 8.21, "refractive_index_at_589_nm": 3.26, "refractive_index_at_589_nm_by_polarisation": {"at 41° from a": 2.77, "at 46° from c": 3.45, "along b": 3.53}, "birefringence_at_long_wavelengths": 0.614, "birefringence_at_589_nm": 0.754, "abbe_number": null, "onset_of_direct_absorption_at_1_per_μm_eV": 1.9, "onset_above_band_gap_eV": 0.49, "onset_of_direct_absorption_at_10_per_μm_eV": 2.8, "direct_absorption_at_589_nm_per_μm": 4.1, "efficiency_of_an_ideal_solar_cell_0.5_μm_thick_by_direct_absorption_percent": 17.8}, "structure": {"cell": {"a": 10.978, "b": 3.355, "c": 5.459, "beta": 94.65}, "sites": [["P", "4i", 0.0089, 0, 0.2049], ["Se", "4i", 0.3463, 0, 0.7641]], "relaxed_in": "r²SCAN+rVV10", "starting_structure": "a calculated one from the Alexandria database"}, "ground_state": {"method": "r²SCAN+rVV10", "program": "dft", "energy_above_hull_meV_per_atom": 54, "magnetic_order": "none"}, "notes_on_the_results": {"notes": ["Every transition is moved up by 0.52 eV, which makes the least direct gap 1.81 eV, as in HSE06. The band gap in HSE06 is 1.40 eV, and without phonons nothing is absorbed between the two.", "The transition across r²SCAN+rVV10's least direct gap, at a point near k = (0.96, 0, −0.06), is weak: its Kane energy 2|p|²/m is 0.66 eV, as a mean over polarisations. The first transition at that point whose mean Kane energy is 1 eV or more lies 1.32 eV higher.", "Some polarisation reaches 1 per μm at 1.81 eV, and at 2.04 eV all of them do, a spread of 0.24 eV. The first polarisation lies at 10° from c and the last along b, 90° apart.", "Up to 9 eV, the mean ε₂, smoothed by 0.1 eV, has peaks of 13 at 4.6 eV, 9.6 at 6.2 eV and 7.1 at 8.3 eV.", "Light of 589 nm lies above the direct gap, so the index there is the real part of a complex one, which we haven't tested and which can change fast with the wavelength. The mean index rises by 0.1319 from 656 to 486 nm, for an Abbe number of 17.2, which doesn't count, since the crystal absorbs at or near those wavelengths.", "Sunlight (AM1.5G) offers 32.8 mA/cm² above the band gap of 1.40 eV, of which a film 500 nm thick on a mirror, with no reflection at its front, absorbs 17.8 by direct transitions. With only the radiative loss of a perfect absorber with that gap, a film's efficiency would be 17.8%. With so indirect a gap a real film also absorbs with a phonon's help, as silicon does, and could be far more efficient.", "The remaining notes are on the crystal's structure and ground state.", "The crystal lies 54 meV per atom above another structure of this formula, one from the Materials Project in space group P2_1/c.", "At its size, the gap in r²SCAN+rVV10 is typically 20 to 40% too narrow, by our tests, and can be under half the real one."]}, "run_times": {"this_property": ["HSE06 single point with band energies (4 atoms, 162 k-points, bands at 6 k-points): 11 s on 16 vCPUs (AMD EPYC).", "r²SCAN+rVV10 single point with independent-particle optics (4 atoms, 384 k-points, 40 bands, k·p interpolation between the k-points): 33 s on 4 vCPUs (Intel Xeon).", "r²SCAN+rVV10 single point with independent-particle optics (4 atoms, 384 k-points, 1 k-point for the optics, 7 empty bands): 20 s on 4 vCPUs (Intel Xeon).", "Together these used 6.5 vCPU-minutes."]}}